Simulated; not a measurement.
{"formula": "ZrFeRhAl", "space_group": "F-43m", "property": "phonon spectrum", "method": {"name": "harmonic phonons by finite displacements in r²SCAN", "program": "The DFT code for the forces and phonopy 4.13 for the interpolation, with our own scripts for the force constants and sums", "known_error": "In our tests of r²SCAN on magnetic insulators, mostly with a U, the highest optical frequency at Γ, without any longitudinal shift, was typically 1% from the measured one and at worst 35% (17 crystals), and the entropy, which lacks the spins' part, up to 22% too low (4)."}, "notes": ["The force constants are from frozen waves at 4 distinct wavevectors, on a superlattice that is at least 8 Å across.", "Its magnetic state has less symmetry than its space group, as has any distortion that comes with it, which can split modes, and where it makes two kinds of one named point, the softer is listed.", "On a superlattice under 10 Å across the displacements may be off by 5% or more, since it has few of the long waves on which they rest.", "The sums over the modes are given whether or not the crystal survives to each temperature, and leave out anharmonicity, thermal expansion and the spins' part.", "An instability between the calculated wavevectors could be missed, as could a weak one to a uniform strain.", "The Debye temperature is that of a Debye spectrum with the same mean frequency, and can lie far from the usual one, which rests on the sound waves.", "The dispersion's lines are in the reciprocal axes of the conventional cell, and run from Γ up to the wave that doubles the primitive cell. A point with * is interpolated, which is least sure for the lowest branches, and can make a real mode imaginary. On a superlattice under 10 Å across, a low mode with * can be off by half or more, as one was in our test of HfVGe. The moments make some equivalent directions unlike. Each line is only one of those, and its indices don't say which. Without the LO–TO splitting, its longitudinal modes may be too low at ζ = 0, and any interpolated point is less sure.", "The remaining notes are on the crystal's structure and ground state.", "r²SCAN puts the magnetic metals Cr, Fe and Co too low in energy beside many of their compounds, so one that has been made can seem unstable, most of all where that element is among its competing phases.", "r²SCAN can choose the wrong magnetic order, or give one to a crystal that really has none."], "caution": "Some of these results are doubtful; see the notes after them.", "structure": {"cell": {"a": 6.178}, "sites": [["Zr", "4a", 0, 0, 0], ["Fe", "4c", 0.25, 0.25, 0.25], ["Rh", "4d", 0.75, 0.75, 0.75], ["Al", "4b", 0.5, 0.5, 0.5]], "relaxed_in": "r²SCAN", "starting_structure": "a calculated one from the Open Quantum Materials Database"}, "values": {"has_imaginary_modes": false, "highest_frequency_cm-1": 355, "optical_frequencies_at_gamma_cm-1": [218, 220, 220, 231, 232, 232, 290, 291, 291], "frequencies_at_zone_boundary_cm-1": {"L": [121, 121, 177, 184, 185, 229, 231, 232, 232, 284, 285, 297], "X": [138, 138, 176, 176, 179, 188, 213, 214, 229, 297, 298, 355]}, "dispersion_cm-1": {"(ζ, 0, 0)": {"ζ = 0": [0, 0, 0, 218, 220, 220, 231, 232, 232, 290, 291, 291], "ζ = 1/4*": [47, 49, 87, 208, 211, 218, 233, 234, 236, 289, 291, 291], "ζ = 1/2*": [92, 93, 150, 189, 193, 215, 227, 229, 232, 293, 293, 308], "ζ = 3/4*": [126, 127, 175, 178, 179, 197, 221, 222, 224, 296, 296, 340], "ζ = 1": [138, 138, 176, 176, 179, 188, 213, 214, 229, 297, 298, 355]}, "(ζ, ζ, 0)": {"ζ = 0": [0, 0, 0, 218, 220, 220, 231, 232, 232, 290, 291, 291], "ζ = 1/4*": [70, 77, 115, 203, 206, 211, 232, 235, 242, 284, 291, 292], "ζ = 1/2*": [121, 129, 169, 182, 193, 206, 218, 229, 239, 291, 295, 305], "ζ = 3/4*": [135, 151, 170, 176, 179, 206, 212, 215, 230, 297, 298, 337], "ζ = 1": [138, 138, 176, 176, 179, 188, 213, 214, 229, 297, 298, 355]}, "(ζ, ζ, ζ)": {"ζ = 0": [0, 0, 0, 218, 220, 220, 231, 232, 232, 290, 291, 291], "ζ = 1/8*": [46, 47, 73, 212, 214, 215, 233, 233, 238, 288, 289, 292], "ζ = 1/4*": [85, 86, 134, 203, 203, 204, 234, 234, 245, 285, 286, 294], "ζ = 3/8*": [111, 112, 171, 190, 190, 208, 233, 233, 244, 284, 285, 296], "ζ = 1/2": [121, 121, 177, 184, 185, 229, 231, 232, 232, 284, 285, 297]}}, "density_of_states": {"bin_width_cm-1": 20, "percent_of_modes": [0, 0, 0, 1, 2, 4, 8, 3, 11, 12, 15, 17, 1, 0, 16, 6, 2, 1]}, "mean_frequency_cm-1": 214, "mean_frequency_by_element_cm-1": {"Zr": 199, "Fe": 205, "Rh": 169, "Al": 281}, "debye_temperature_of_the_mean_frequency_K": 410, "widest_gap_cm-1": 34, "branch_groups": [{"branches": 9, "range_cm-1": [0, 246], "kinetic_energy_percent": {"Fe": 33, "Rh": 32, "Zr": 29}}, {"branches": 3, "range_cm-1": [280, 355], "kinetic_energy_percent": {"Al": 83, "Zr": 12}}], "zero_point_energy_meV_per_atom": 39.8, "vibrational_free_energy_meV_per_atom": {"50 K": 40, "100 K": 38, "200 K": 25, "298 K": 2, "600 K": -110, "1000 K": -317}, "vibrational_entropy_J_per_K_mol_atoms": {"50 K": 1.1, "100 K": 6.3, "200 K": 17.9, "298 K": 26.6, "600 K": 43.2, "1000 K": 55.7}, "isochoric_heat_capacity_J_per_K_mol_atoms": {"50 K": 3.4, "100 K": 12.3, "200 K": 20.4, "298 K": 22.7, "600 K": 24.4, "1000 K": 24.7}, "isochoric_specific_heat_at_298_K_J_per_g_K": 0.328, "mean_on_site_force_constant_N_per_m": {"Zr": 233, "Fe": 142, "Rh": 187, "Al": 129}, "rms_displacement_along_one_axis_at_298_K_Å": {"Zr": 0.056, "Fe": 0.064, "Rh": 0.059, "Al": 0.069}, "rms_displacement_along_one_axis_at_0_K_Å": {"Zr": 0.032, "Fe": 0.039, "Rh": 0.033, "Al": 0.048}}, "ground_state": {"method": "r²SCAN", "program": "dft", "energy_above_hull_meV_per_atom": 93, "magnetic_order": "antiferromagnetic"}, "notes_on_the_results": {"notes": ["With so small a gap the electrons are smeared by 0.15 eV, as a metal's are, which can put some of them across it.", "The band gap in r²SCAN is too small for Born charges, so the LO–TO splitting is left out near Γ, and the top of each band of modes may be too low. So may the highest frequency, and any gap between the bands may be too wide or not be real.", "The zone's boundary is listed only where a wave doubles the cell. The softest mode there has 55% of its kinetic energy on Rh and 35% on Zr, and moves the atoms mostly across the wavevector. Rh moves furthest.", "The forces are those of its calculated antiferromagnetic order at 0 K.", "The remaining notes are on the crystal's structure and ground state.", "Calculated moments can open a gap as narrow as this crystal's in one that is really a metal, as r²SCAN's do in TaSe₂, though a real gap may also be wider."]}, "run_times": {"this_property": ["r²SCAN single point, 29 runs (spin-polarised): from 24 s (8 atoms, 1,372 k-points) to 3.4 min (16 atoms, 686 k-points) on 16 vCPUs (AMD EPYC), summing to 56 min.", "phonopy, phonon spectrum and thermal properties from given force constants (4 atoms): 2 s on 4 vCPUs (AMD EPYC).", "phonopy, phonon density of states from given force constants (4 atoms): 1 s on 4 vCPUs (AMD EPYC).", "phonopy, phonon dispersion from given force constants (4 atoms): 1 s on 4 vCPUs (AMD EPYC).", "Together these used 15 vCPU-hours."]}}